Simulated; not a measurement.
{"property": "capture of carriers at a defect's level", "host": "4H-SiC", "formula": "SiC", "space_group": "P6_3mc", "defect": "Sc on a site of Si next to a vacancy of C", "symbol": "Sc_Si–v_C", "level": "(+1/0)", "lies_on": "the hexagonal site of C and the quasi-cubic site of Si", "series": ["Capture at the levels of Sc_Si–v_C in 4H-SiC", "Capture at the (+1/0) level of Sc_Si in 4H-SiC, alone and with a neighbouring defect", "Capture at the (+1/0) level of v_C in 4H-SiC, alone and with a neighbouring defect"], "method": "Every value is calculated by DFT, and not measured, in our plane-wave PAW DFT code. Each is under its method's name: the screened hybrid HSE06; DD-r²SCAN, which is r²SCAN with a share of 1/ε∞ = 0.151 of unscreened exact exchange; the middle-range hybrid HISS; or plain r²SCAN, whose gap is too narrow. The cell has 160 sites, on r²SCAN's lattice, with a shifted 2×2×2 k-mesh and smooth cutoffs centred on 390 eV (HSE06, DD-r²SCAN, HISS and r²SCAN). Each charge's start came from a search of many sites, shapes and spins in r²SCAN and HSE06, on an earlier build. HSE06 relaxed those starts. To find two states that a downhill path joins, one charge's structure is then given the other charge and relaxed. Each method relaxed both states at those spins, and followed each along the line through the minima, with closed shells kept unpolarised. Lower electronic states were searched for at both minima's structures, and not at the other points. The points take a looser SCF tolerance than the default, which moved a test's energy by under 0.2 meV. Where the carrier leaves its orbital on the defect, the difference of the two curves is extended as a straight line. Levels have Kumagai and Oba's correction (Phys. Rev. B 89, 195205), and count from that method's own band edges. The ions beyond the cell are added, as a second vibration that a point charge displaces, to the relaxation energies, Huang–Rhys factors, light, barriers and cross-sections. Cross-sections follow Alkauskas, Yan and Van de Walle (Phys. Rev. B 90, 075202), on each method's anharmonic curves. All take HSE06's electron–phonon coupling with the bands within 26 meV of the edge, uncorrected for the cell's charge, and a point charge's Sommerfeld factor at HSE06's harmonic mean mass. That analysis is by our own code. There is no spin–orbit coupling, dispersion term, vibrational entropy or narrowing of the gap by vibrations.", "lab_check": {"result": "This kind missed most of the marks that were set before it was compared with measurements. Only its levels passed. The figures are HSE06's, mostly for Si, Ge and GaN, and no gate oxide or silicon nitride was checked.", "levels": "Passed in HSE06 and DD-r²SCAN, and missed in the other two. 55 of 57 were found, and missed by 0.13 eV on average (10% of the gap), and by up to 0.67. DD-r²SCAN's missed by 0.13, HISS's by 0.18 and r²SCAN's by 0.28. Differences within a host missed by 0.14 eV, which is 90% of their mean size, though those over 0.2 eV had the right sign in 93% of pairs. The only three in oxides (Ga₂O₃ and ZnO) were all about 0.4 eV too shallow (34 to 71% of their depth). HSE06's gaps of GaN and AlN are 8% too narrow, and the other hybrids' 5 to 16% too wide. Oxides' gaps may be further off.", "relaxation_energies": "Missed. 20 were too large by 0.17 eV on average (53% of the measured mean), as an offset and not a factor, and the other hybrids' were larger still. In GaN about 0.07 eV of that comes from how the measured ones are defined. Changes within a host were good to 28%, and those over 0.1 eV had the right sign in 96% of pairs. Ten phonon energies were 37% too low, largely as they leave out the ions beyond the cell.", "light": "Missed. All 16 energies were too low, by 0.45 eV on average (17%; DD-r²SCAN's missed by 12% and HISS's by 11%) and by up to 1.3 in ZnO, though changes over 0.2 eV within a host all had the right sign. Ten widths in GaN were within 11% on average, but their order was unreliable.", "cross_sections": "Missed badly. 30 of 44 got a value. The 16 that release under three times their relaxation energy were off by a median factor of 10, and by up to 10⁵. The other 14 were off by a median factor of about 6,000, and by up to 10¹⁰ or more, nearly all too low, as were all 7 at attractive centres.", "barriers": "Missed. The cross-sections' own had a value for only 11, which missed by 0.02 eV on average, or as much as their size. Of the 16 classical barriers on the curves, 8 were under 0.1 eV, and the rest were 0.12 to 2.3 eV. So a high barrier or a small cross-section here doesn't show that the real capture is slow."}, "known_error": "A random sample, of 69 levels of 25 defects, was repeated in HSE06 in a cell about twice as large, at one k-point. In gaps over 2 eV the levels moved by 0.3% of the gap on average, the relaxation energies by 1.5% of their mean and the barriers by 5% of theirs. In narrower gaps those were 1.3%, 7% and 27%, the last mostly in a few cases. Cross-sections typically moved under twofold, but at worst by over 10⁵ (in Ge). By the later, fuller set of those repeats, about one in nine distances between the minima, and one in seven Huang–Rhys factors, moved by 10% or more. Searching 26 crossings in all coordinates changed their barriers by about 20% of their mean, and lowered 5 by over 0.1 eV. In a small cell, VASP's HSE06 repeated 172 sums of the two relaxation energies to 0.3% of their mean in the wider gaps, and to 0.5% in the narrower. In one more it ended in another electronic state, and was 55% higher. A barrier that rests on an extended curve is rough. Searching 61 defects again, with three times the random moves, found a lower state at 7 of their 183 stable charges (4%).", "definitions": "Q is the mass-weighted distance along the straight line from the higher charge's minimum (x = 0) to the lower's (x = 1). A charge's relaxation energy is its energy at the other's structure above its own minimum. Its phonon energy is from the cell's curvature along Q about that minimum, and its Huang–Rhys factor counts the phonons in its relaxation. A barrier on the curves is the least classical energy at which the two states meet, with the carrier at its band's edge. Tunnelling or a crossing off the line can make a real activation energy far lower, and a repulsive centre's field adds to it. Marcus's is (released − λ)²/4λ, for the mean relaxation energy λ, where the two are within twofold. A capture is inverted if it releases more than the final charge's relaxation energy. Light's energies are vertical ones, between the level and that band's edge. They're given where they lie in the gap and both charges keep the carrier on the defect, and don't show that it glows. A width is at half height, for a Gaussian. It takes one vibration along the line for all those in the cell, and so is narrower than they would give wherever soft and stiff ones both take part. A cross-section is for direct capture by many phonons alone, into one final structure, and is the coefficient over √(3kT/m), with the density-of-states mass. It leaves out capture through excited or hydrogen-like states, other vibrations, Auger capture and light, so a real one can be far larger. The carrier is taken to be in its band, though many oxides trap holes by themselves. A host's atom between the sites, with an empty site beside it, has sometimes just swung aside by about 1 Å, with its bonds whole. A small v is a vacancy.", "band_gap_eV": {"HSE06": 3.14, "DD-r²SCAN": 3.5, "HISS": 3.68, "r²SCAN": 2.61}, "level_above_valence_band_eV": {"HSE06": 1.54, "DD-r²SCAN": 1.63, "HISS": 1.84, "r²SCAN": 1.14}, "distance_between_the_minima_u½Å": {"HSE06": 1.4, "DD-r²SCAN": 1.38, "HISS": 1.45, "r²SCAN": 1.32}, "longest_move_of_an_atom_Å": {"HSE06": 0.12, "DD-r²SCAN": 0.12, "HISS": 0.13, "r²SCAN": 0.12}, "part_of_each_relaxation_energy_from_ions_beyond_the_cell_eV": 0.09, "states": [{"charge": 1, "net_spin_μB": 0, "structure_in_HSE06": "One Sc lies on a 4-fold site of Si, with 4 C at 2.11 to 2.90 Å. A 4-fold site of C is empty, 1.63 Å from the Sc.", "relaxation_energy_eV": {"HSE06": 0.5, "DD-r²SCAN": 0.5, "HISS": 0.56, "r²SCAN": 0.45}, "phonon_energy_meV": {"HSE06": 42, "DD-r²SCAN": 43, "HISS": 43, "r²SCAN": 42}, "Huang_Rhys_factor": {"HSE06": 11.0, "DD-r²SCAN": 10.0, "HISS": 12.0, "r²SCAN": 9.4}}, {"charge": 0, "net_spin_μB": 1, "structure_in_HSE06": "One Sc lies 0.35 Å from a 4-fold site of Si, with 4 C at 2.12 to 2.91 Å. A 4-fold site of C is empty, 1.56 Å from the Sc.", "relaxation_energy_eV": {"HSE06": 0.47, "DD-r²SCAN": 0.48, "HISS": 0.52, "r²SCAN": 0.43}, "phonon_energy_meV": {"HSE06": 41, "DD-r²SCAN": 42, "HISS": 43, "r²SCAN": 42}, "Huang_Rhys_factor": {"HSE06": 9.9, "DD-r²SCAN": 9.9, "HISS": 11.0, "r²SCAN": 9.0}}], "electron_capture": {"reaction": "Sc_Si–v_C(+1) + e⁻ → Sc_Si–v_C(0)", "centre": "attractive", "energy_released_eV": {"HSE06": 1.6, "DD-r²SCAN": 1.87, "HISS": 1.85, "r²SCAN": 1.47}, "barrier_rests_on_an_extended_curve_in": "HSE06, DD-r²SCAN, HISS and r²SCAN", "Marcus's_barrier_eV": {"HSE06": 0.65, "DD-r²SCAN": 0.97, "HISS": 0.78, "r²SCAN": 0.6}, "emitted_light_eV": {"HSE06": 1.13, "DD-r²SCAN": 1.39, "HISS": 1.32, "r²SCAN": 1.04}, "its_width_at_0_K_eV": {"HSE06": 0.37, "DD-r²SCAN": 0.38, "HISS": 0.37, "r²SCAN": 0.36}, "absorbed_light_that_frees_the_carrier_eV": {"HSE06": 2.1, "DD-r²SCAN": 2.37, "HISS": 2.41, "r²SCAN": 1.92}, "doubts_on_the_cross_section": "In HSE06 the capture releases over three times its relaxation energy, where one vibration gives far too little, and other routes usually take over. An attractive centre often captures much faster through its hydrogen-like states.", "direct_multiphonon_cross_section_at_300_K_cm²": {"HSE06": 1.3e-18, "DD-r²SCAN": 1.5e-20, "HISS": 4.8e-20, "r²SCAN": 4.5e-18}, "its_range_among_the_hybrids_in_decades": 1.9, "in_HSE06": {"coupling_eV_per_u½Å": 0.067, "coupling_taken_at": "Sc_Si–v_C(0)", "Sommerfeld_factor_at_300_K": 9.5, "coefficient_at_300_K_cm³_per_s": 2.5e-11, "cross_section_cm²": {"150 K": 8e-19, "450 K": 3.3e-18}, "its_activation_energy_near_300_K_eV": 0.04}}, "hole_capture": {"reaction": "Sc_Si–v_C(0) + h⁺ → Sc_Si–v_C(+1)", "centre": "neutral", "energy_released_eV": {"HSE06": 1.54, "DD-r²SCAN": 1.63, "HISS": 1.84, "r²SCAN": 1.14}, "Marcus's_barrier_eV": {"HSE06": 0.57, "DD-r²SCAN": 0.66, "HISS": 0.77, "r²SCAN": 0.28}, "emitted_light_eV": {"HSE06": 1.04, "DD-r²SCAN": 1.13, "HISS": 1.27, "r²SCAN": 0.69}, "its_width_at_0_K_eV": {"HSE06": 0.39, "DD-r²SCAN": 0.4, "HISS": 0.42, "r²SCAN": 0.38}, "absorbed_light_that_frees_the_carrier_eV": {"HSE06": 2.01, "DD-r²SCAN": 2.11, "HISS": 2.36, "r²SCAN": 1.57}, "doubts_on_the_cross_section": "In HSE06 the capture releases over three times its relaxation energy, where one vibration gives far too little, and other routes usually take over.", "direct_multiphonon_cross_section_at_300_K_cm²": {"HSE06": 3.3e-20, "DD-r²SCAN": 8.1e-21, "HISS": 1.7e-21, "r²SCAN": 2.9e-18}, "its_range_among_the_hybrids_in_decades": 1.3, "in_HSE06": {"coupling_eV_per_u½Å": 0.0076, "coupling_taken_at": "Sc_Si–v_C(+1)", "Sommerfeld_factor_at_300_K": 1.0, "coefficient_at_300_K_cm³_per_s": 3e-13, "cross_section_cm²": {"150 K": 1.5e-20, "450 K": 9.2e-20}, "its_activation_energy_near_300_K_eV": 0.05}}, "agreement_between_methods": {"the_level_lies": {"in the gap's lower half": "HSE06, DD-r²SCAN, HISS and r²SCAN"}, "the_lower_barrier_on_the_curves_is": {"the hole's": "HSE06, DD-r²SCAN, HISS and r²SCAN"}, "the_electron's_capture_is": {"inverted": "HSE06, DD-r²SCAN, HISS and r²SCAN"}, "the_hole's_capture_is": {"inverted": "HSE06, DD-r²SCAN, HISS and r²SCAN"}, "range_of_λ_among_the_hybrids_as_percent_of_its_mean": 12}, "atoms_in_HSE06": {"orbital_that_takes_the_carrier": "By Löwdin's projections at x = 0.5 and one k-point, which can make like atoms differ, it has 29% on Si3 (mostly p), 15% on Sc1 (mostly d), 10% on Si1 (mostly p), 8% on Si2 (mostly p) and 5% on C4 (mostly p), and 7% on the half of the atoms that is furthest from the defect.", "bonds_and_near_distances_that_change_most_Å_from_+1_to_0": ["Si2–Si1 3.250 → 3.021", "Si3–Sc1 2.973 → 2.839", "Si1–Sc1 3.025 → 2.920", "Si4–C4 1.965 → 1.907", "C3–Sc1 2.158 → 2.210", "Si1–C5 1.858 → 1.906", "C6–Si2 1.858 → 1.905", "Si6–C8 1.920 → 1.885", "Si5–C7 1.919 → 1.884"], "shortest_distances_between_a_vacancy's_neighbours_Å": ["Si–Sc 2.97 → 2.84 (3.08 in the perfect crystal)", "Si–Sc 3.02 → 2.92 (3.08 in the perfect crystal)", "Si–Sc 3.03 → 2.93 (3.08 in the perfect crystal)", "Si–Si 3.25 → 3.02 (3.08 in the perfect crystal)", "Si–Si 3.26 → 3.23 (3.08 in the perfect crystal)", "Si–Si 3.26 → 3.24 (3.08 in the perfect crystal)"], "columns": "atom | place at x = 0, in Å from the defect's middle | move to x = 1, in Å | moments at x = 0 and 1, in μB | Bader charges likewise", "nearest_atoms": ["Sc1 | 0.68 -0.39 0.23 | -0.04 0.03 -0.07 | 0.00 0.16 | 1.75 1.73", "Si1 | -0.71 2.29 0.42 | -0.04 -0.11 0.04 | 0.00 0.08 | 2.27 2.13", "Si2 | -2.34 -0.53 0.41 | 0.07 0.09 0.04 | 0.00 0.08 | 2.26 2.13", "Si3 | -0.73 0.42 -2.26 | 0.05 -0.03 0.02 | 0.00 0.27 | 2.27 2.02", "C1 | 2.54 0.46 -0.28 | 0.00 0.00 -0.01 | 0.00 0.00 | -2.73 -2.74", "C2 | 0.87 -2.43 -0.28 | 0.00 0.00 -0.01 | 0.00 0.00 | -2.73 -2.74", "C3 | 0.86 -0.50 2.38 | -0.02 0.01 -0.02 | 0.00 0.00 | -2.75 -2.75", "C4 | 0.85 -0.49 -2.67 | 0.04 -0.02 -0.07 | 0.00 0.06 | -2.80 -2.83", "C5 | 0.86 3.02 -0.24 | -0.03 -0.04 0.01 | 0.00 0.00 | -2.81 -2.79", "C6 | -2.19 -2.26 -0.24 | 0.02 0.05 0.01 | 0.00 0.00 | -2.81 -2.79", "C7 | -2.20 -0.49 2.27 | -0.03 0.00 0.05 | 0.00 0.03 | -2.82 -2.85", "C8 | -0.68 2.15 2.27 | -0.01 0.03 0.05 | 0.00 0.03 | -2.82 -2.85", "Si4 | 0.85 -0.49 -4.63 | 0.02 -0.01 -0.02 | 0.00 0.03 | 2.83 2.85", "Si5 | -3.76 -1.39 2.91 | 0.00 0.00 0.01 | 0.00 0.01 | 2.84 2.85", "Si6 | -0.68 3.95 2.92 | -0.01 0.00 0.02 | 0.00 0.01 | 2.84 2.85"]}, "curves_in_HSE06": {"columns": "x | Q in u½Å | the cell's energy in eV above its own minimum, of Sc_Si–v_C(+1) | of Sc_Si–v_C(0). Brackets mark a point that the curve leaves out, as one charge's electrons are changing their state there or before it, and a dash one that wasn't obtained.", "points": ["-2.52 | -3.53 | 2.596 | –", "-1.85 | -2.58 | 1.398 | –", "-1.21 | -1.69 | 0.599 | –", "-0.58 | -0.82 | 0.140 | (0.797)", "0.00 | 0.00 | 0.000 | 0.381", "0.25 | 0.35 | 0.026 | 0.217", "0.50 | 0.70 | 0.103 | 0.098", "0.75 | 1.05 | 0.231 | 0.025", "1.00 | 1.40 | 0.410 | 0.000", "1.60 | 2.23 | 1.038 | 0.146", "2.20 | 3.08 | 1.960 | 0.609", "2.81 | 3.93 | 3.139 | 1.411", "3.43 | 4.79 | (4.567) | 2.615"]}, "host_crystal": {"primitive_cell_Å": ["3.0779 0.0000 0.0000", "-1.5390 2.6655 0.0000", "0.0000 0.0000 10.0772"], "supercell_matrix": [[0, 4, 0], [2, -1, -1], [-5, -2, 0]], "nearest_image_Å": 12.3, "means_over_directions_in_r²SCAN": {"optical_permittivity": 6.64, "static_permittivity": 10.0, "mean_longitudinal_optical_phonon_meV": 121}, "masses_of_one_band_and_valley_in_HSE06": {"electron": {"density_of_states": 0.35, "harmonic_mean": 0.34}, "hole": {"density_of_states": 1.6, "harmonic_mean": 0.68}}}, "run_times": ["HSE06 relaxation and search for lower electronic states in our DFT code, 3 runs (159 atoms): 21 to 24 s each on one H100.", "HSE06 in our DFT code: both charges' relaxations, the points of both curves, and the searches for lower electronic states (159 atoms): 174 s on one H100.", "HSE06 relaxation of the perfect supercell, and band edges in the primitive cell, in our DFT code (160 atoms): 12 s on one H200.", "HSE06 electron–phonon couplings with the band edges in our DFT code (159 atoms): 96 s on one H100.", "DD-r²SCAN in our DFT code: both charges' relaxations, the points of both curves, and the searches for lower electronic states (159 atoms): 204 s on one H100.", "DD-r²SCAN relaxation of the perfect supercell, and band edges in the primitive cell, in our DFT code (160 atoms): 15 s on one H100.", "HISS in our DFT code: both charges' relaxations, the points of both curves, and the searches for lower electronic states (159 atoms): 246 s on one H100.", "HISS relaxation of the perfect supercell, and band edges in the primitive cell, in our DFT code (160 atoms): 33 s on one H200.", "r²SCAN in our DFT code: both charges' relaxations, the points of both curves, and the searches for lower electronic states (159 atoms): 798 s on 32 vCPUs (AMD EPYC 9755).", "r²SCAN relaxation of the perfect supercell, and band edges in the primitive cell, in our DFT code (160 atoms): 17 s on 32 vCPUs (AMD EPYC)."]}